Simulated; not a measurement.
{"fragment": "CH3CH2CH2C", "formula": "C4H7", "face": "Ir(211)", "about": "Part of a network of reactions for the thermal atomic layer deposition of Ir on itself. The slab was cut from the crystal at rev-vdW-DF2's lattice (a = 3.859 Å), and is 8.5 Å thick, with its lowest 50% of atoms held. It has (111) terraces three atoms wide, between (100) steps. In rev-vdW-DF2's tests of this slab with Cl, CO and an adatom, a finer k-mesh than the energies' moved an energy of adsorption by up to 0.008 eV (0.4%), a wider cell (where the site was the same) by 0.009 eV (0.5%), and more held layers by 0.02 eV (1.2%), where the percentages are of those energies' mean size.", "method": "Plane-wave PAW DFT. rev-vdW-DF2 made the structures and vibrations, from starts that learned potentials proposed, and r²SCAN+rVV10, optB88-vdW and RPBE are single points on those structures. optB88-vdW is close kin to rev-vdW-DF2, so their agreement shows little, and RPBE has no dispersion, so it binds large fragments too weakly. A star marks what is adsorbed. Each fragment is alone in its cell on a clean face, where a film that grows is crowded and rough. Energies are electronic, with no zero-point energy unless they say so. The slab is Ir72, with its lowest 36 atoms held, in a cell of 1.09 nm² by 27.5 Å, with a dipole correction. Its k-mesh is 2×2 shifted for structures and 3×3 shifted for energies, which are extrapolated from a Gaussian smearing of 0.2 eV. Each energy had a search for lower electronic states. rev-vdW-DF2's also tested for a magnet, and the other methods have spin only where it found one. Free molecules and solids were relaxed in rev-vdW-DF2 too, in cells and meshes of their own, and each method has one cutoff for them and the slab. Atoms count as bonded within 1.22 times the sum of their covalent radii plus 0.1 Å, and hollows of different stacking aren't told apart. Wavenumbers are with the slab held still, so by the reduced mass the stretch of a bond to one of its atoms is too low, by up to about half where that atom is much the lighter.", "search": "The learned potential PET-MAD relaxed 112 starts, which were made by docking it at random sites. It then tried 64 changes to the lowest. Another learned potential relaxed 144 more starts. DFT relaxed 5 of the proposed structures.", "known_errors": ["Against 9 binding energies of H, O and small molecules on Ru, Rh and Ir, derived from measurements, the mean absolute error was 0.33 eV (29% of the mean size) in rev-vdW-DF2, 0.49 (43%) in r²SCAN+rVV10, 0.33 (29%) in optB88-vdW and 0.29 (25%) in RPBE. In rev-vdW-DF2, all of them were too strong. RPBE's error is mostly that of NH₃ and two alkanes, which it binds too weakly or not at all. In rev-vdW-DF2, 7 differences between them of over 0.2 eV (0.61 on average) were 25% off, and 100% had the right sign. So rev-vdW-DF2 missed our pass mark (0.2 eV and 25%, with differences under 50% off and 85% right in sign). Trends between faces are barely tested. No measured case had a halogen, a precursor or a large ligand, or was on Mo or a compound.", "A random 75 early fragments were searched again, about three times as hard and from another seed. In rev-vdW-DF2 that found a state over 0.1 eV lower (3% of a mean formation energy) in 6 of them, by at most 0.8 eV. The larger ones among them had had about 50 to 65 starts on PET-MAD, where later ones have 112."], "first_starts_that_became_something_else_on_PET-MAD": {"CH3CH2CC* + 2 H*": 1, "CH3CH2CHC* + H*": 1}, "formation_energy_eV": {"reaction": "4 CH4(g) → CH3CH2CH2C* + 4.5 H2(g)", "rev-vdW-DF2": 1.8, "r²SCAN+rVV10": 1.96, "optB88-vdW": 1.84, "RPBE": 3.05, "range": "1.25 eV, 58% of their mean size (0.16 eV without RPBE)", "signs": "agree"}, "in_rev-vdW-DF2": {"bonded": "C to 3 Ir", "bonds_to_the_slab_Å": {"C1–Ir(s)": [2.02, 2.02, 2.03]}, "own_bonds_Å": {"C1–C2": 1.5, "C2–C5": 1.54, "C5–C8": 1.52}, "bader_charge_e": -0.22, "bader_charges_e": {"C1": -0.4, "C2": 0.05, "C5": 0.06, "C8": 0.01}, "work_function_eV": {"clean": 5.53, "with_it": 4.83}, "d_band_centre_of_the_bonded_atoms_when_clean_eV": -2.03, "largest_move_of_a_slab_atom_Å": 0.11, "wavenumbers_cm-1": "56 63 126 147 217 292 374 418 466 567 750 835 862 984 1027 1051 1078 1181 1208 1281 1308 1341 1375 1397 1425 1431 2613 2909 2927 2953 2960 2975 3019", "poses_and_their_eV_above_it_on_the_structures_mesh": [["C to 3 Ir", 0.0], ["C to 3 Ir", 0.04], ["C to 3 Ir", 0.05], ["C to 2 Ir", 0.07]], "structure_Å": "C1 0.00 0.00 0.99; C2 -0.29 -0.29 2.44; H3 -1.38 -0.24 2.60; H4 0.03 -1.32 2.66; C5 0.43 0.71 3.36; H6 1.51 0.66 3.17; H7 0.27 0.40 4.41; C8 -0.07 2.14 3.18; H9 0.08 2.47 2.11; H10 0.50 2.86 3.78; H11 -1.14 2.24 3.40; Ir(s) -0.75 -0.91 -0.66; Ir(s) -0.41 1.75 0.07; Ir(s) 1.78 -0.06 0.05"}, "run_times": ["a search for a fragment's poses with the learned potential PET-MAD (83 atoms): 675 s on 16 vCPUs (Intel Xeon).", "relaxations with a learned potential, and not DFT (83 atoms): 37 s on one shared H100.", "rev-vdW-DF2 relaxation of a slab, 6 runs (72 to 83 atoms): 37 to 315 s each on 16 vCPUs (AMD EPYC).", "rev-vdW-DF2 single point on a slab, with a search for lower electronic states, 3 runs (72 to 83 atoms): 43 to 546 s each on 16 vCPUs (AMD EPYC).", "r²SCAN+rVV10 single point on a slab, with a search for lower electronic states, 2 runs (72 to 83 atoms): 184 to 302 s each on 16 vCPUs (AMD EPYC).", "optB88-vdW single point on a slab, with a search for lower electronic states, 2 runs (72 to 83 atoms): 76 to 99 s each on 16 vCPUs (AMD EPYC, Intel Xeon).", "RPBE single point on a slab, with a search for lower electronic states, 2 runs (72 to 83 atoms): 53 to 61 s each on 16 vCPUs (AMD EPYC, Intel Xeon).", "rev-vdW-DF2 force constants of an adsorbate by finite differences in the DFT code, 2 runs (83 atoms): 623 to 668 s each on 16 vCPUs (AMD EPYC)."]}